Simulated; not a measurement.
{"formula": "Ba2AlWO6", "space_group": "I4/mmm", "property": "band gap", "method": {"name": "HSE06, without phonons or spin–orbit coupling", "program": "dft", "known_error": "In our one test on a magnet of a 4d or 5d metal HSE06's gap was about 2 eV wider than the measured one, and in 44 magnetic insulators of 3d metals it missed by 0.7 eV on average."}, "notes": ["Whether the gap is direct is judged in the zone of the magnetic cell, which is twice as large as the crystal's primitive cell and folds its bands.", "Spin–orbit coupling, which is left out, may change this gap.", "An atomic sphere holds only a third to three quarters of a 4d or 5d ion's spin.", "The remaining notes are on the crystal's structure and ground state.", "The gap in r²SCAN+U may be too narrow, but a U on Mo or W can also open a gap in a crystal that is really a metal.", "The magnetic orders were compared without spin–orbit coupling, which is strong on W, and can change which is lowest.", "r²SCAN+U can choose the wrong magnetic order, or give one to a crystal that really has none.", "A U can give moments to a compound with one d electron that really has none, as it does the metal SrVO₃, and VO₂, whose ions really pair."], "caution": "Some of these results are doubtful; see the notes after them.", "values": {"band_gap_eV": 1.29, "gap_type": "direct", "least_direct_gap_eV": 1.29, "band_gap_with_spin_orbit_eV": null, "sizes_of_the_largest_moments_within_atomic_spheres_μB": {"W": 0.41}}, "structure": {"cell": {"a": 5.662, "c": 7.85}, "sites": [["Ba", "4d", 0, 0.5, 0.25], ["Al", "2a", 0, 0, 0], ["W", "2b", 0, 0, 0.5], ["O", "4e", 0, 0, 0.255], ["O", "8h", 0.2445, 0.2445, 0]], "relaxed_in": "r²SCAN+U (U = 3 eV on W)", "starting_structure": "a calculated one from the Alexandria database"}, "ground_state": {"method": "r²SCAN+U", "program": "dft", "energy_above_hull_meV_per_atom": 73, "band_gap_eV": 1.2, "band_gap_with_spin_orbit_eV": 1.19, "magnetic_order": "antiferromagnetic"}, "notes_on_the_results": {"notes": ["HSE06 can hold up moments and open a false gap in a compound of a 4d or 5d metal that is really a metal, as many ruthenates and molybdates are.", "HSE06 with spin–orbit coupling isn't set up here for magnets. The change that the coupling makes in r²SCAN+U would leave a gap of 1.28 eV, but what it does to this partly filled shell there needn't hold in HSE06.", "The remaining notes are on the crystal's structure and ground state.", "The lowest calculated mixture of competing phases rests on the fitted energy of W, with which that metal's compounds are usually off by 0.1 eV for each of its atoms, and seldom by over 0.3. Alloys and other metal-rich compounds of W are left out in r²SCAN+U, and one of them might lower the mixture."]}, "run_times": {"this_property": ["HSE06 single point with band energies, 2 runs (20 atoms, 32 k-points, bands at 1 k-point, spin-polarised): 32 to 37 s each on 16 vCPUs.", "PBEsol+U single point, 2 runs (20 atoms, 16 k-points, spin-polarised): 13 to 14 s each on 4 vCPUs (AMD EPYC).", "PBEsol+U search for the lowest filling of the orbitals (20 atoms, 16 k-points, spin-polarised, light settings): 45 s on 4 vCPUs (AMD EPYC).", "Together these used 23 vCPU-minutes."]}}